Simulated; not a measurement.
{"formula": "CaPa2S6", "space_group": "P-31m", "property": "electric field gradients and quadrupole couplings", "method": {"name": "r²SCAN+rVV10", "program": "dft", "known_error": "In our tests on 74 crystals, 83 quadrupole couplings of various elements lay typically 10% from the measured ones, and within 25% four times in five, though small ones can be far off."}, "notes": ["The gradients are for atoms at rest. Vzz is the tensor's principal value of largest size. A coupling is the size of eQVzz/h, for the isotope's tabulated quadrupole moment Q (Stone, IAEA, INDC(NDS)-0833, 2021). The gradients are calculated with harder PAW data than usual, which can change the gradients at elements other than Pa by about a tenth.", "Spin–orbit coupling is left out, which can move the gradients at and beside Pa. In our tests it moved some heavy elements' by next to nothing, and Bi's in Bi₂Se₃ by over half.", "The remaining notes are on the crystal's structure and ground state.", "Few compounds of Pa have been made, so a missing competing phase is likelier than usual.", "The gap in r²SCAN+rVV10 is typically 20 to 30% too narrow, by our tests.", "With spin–orbit coupling a gap in r²SCAN+rVV10 is usually too narrow, so it needn't be nearer the real one than the gap without."], "structure": {"cell": {"a": 6.893, "c": 5.887}, "sites": [["Ca", "1a", 0, 0, 0], ["Pa", "2d", "1/3", "2/3", 0.5], ["S", "6k", 0.3569, 0, 0.2583]], "relaxed_in": "r²SCAN+rVV10", "starting_structure": "a calculated one from the Alexandria database"}, "values": {"sites": {"Ca": {"Vzz_1e21_V_per_m2": 0.55, "asymmetry": 0.0, "isotope": "43Ca", "quadrupole_coupling_size_MHz": 0.543, "highest_NQR_line_MHz": 0.116}, "Pa": {"Vzz_1e21_V_per_m2": 15.1, "asymmetry": 0.0, "Vzz_axis": "along c"}, "S": {"Vzz_1e21_V_per_m2": -0.81, "asymmetry": 0.39, "isotope": "33S", "quadrupole_coupling_size_MHz": 1.35, "highest_NQR_line_MHz": 0.693}}}, "ground_state": {"method": "r²SCAN+rVV10", "program": "dft", "energy_above_hull_meV_per_atom": 58, "magnetic_order": "none"}, "run_times": {"this_property": ["r²SCAN+rVV10 single point with electric field gradients (9 atoms, 192 k-points, 800 eV cutoff): 2.8 min on 4 vCPUs (Intel Xeon)."]}}